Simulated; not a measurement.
{"formula": "Ca2SiO4", "space_group": "I4/mmm", "property": "Seebeck coefficient against doping and temperature", "of": {"carriers": "holes"}, "method": {"name": "Boltzmann equation at a constant relaxation time, on r²SCAN's bands with spin–orbit coupling", "program": "The DFT code and BoltzTraP2 26.3.1"}, "notes": ["BoltzTraP2 interpolated the bands from 154 k-points that symmetry leaves distinct, and misses further points near the edges by about 1 meV.", "Each mass is that of one parabolic band with as many holes and the same conductivity or Seebeck coefficient.", "The values without an axis are for grains of all orientations side by side.", "While one sign of carrier conducts, the coefficient depends on how the relaxation time changes with energy, and not on its length. The second set of values has scattering in proportion to the density of states, which in doped crystals missed measurements by more, nearly always falling short, and sometimes had the wrong sign.", "Doping only moves the Fermi level in the static crystal's bands, which is crude at 10²¹ per cm³. Phonon drag and polarons are left out, and whether the crystal can be so doped or so heated isn't calculated.", "The remaining notes are on the crystal's structure and ground state.", "The gap in r²SCAN is typically 20 to 30% too narrow, by our tests."], "caution": "Some of these results are doubtful; see the notes after them.", "structure": {"cell": {"a": 3.567, "c": 11.637}, "sites": [["Ca", "4e", 0, 0, 0.3538], ["Si", "2a", 0, 0, 0], ["O", "4c", 0, 0.5, 0], ["O", "4e", 0, 0, 0.1553]], "relaxed_in": "r²SCAN", "starting_structure": "a calculated one from the Materials Project"}, "values": {"net_doping_per_cm3": [1e+18, 1e+19, 1e+20, 1e+21], "seebeck_coefficient_microvolt_per_K": {"300 K": [633, 435, 243, 92], "600 K": [731, 533, 337, 157], "900 K": [789, 591, 394, 205]}, "seebeck_coefficient_with_scattering_by_density_of_states_microvolt_per_K": {"300 K": [583, 384, 190, 55], "600 K": [670, 471, 275, 99], "900 K": [724, 525, 328, 140]}, "seebeck_coefficient_by_axis_microvolt_per_K": {"a": {"300 K": [620, 422, 229, 80], "600 K": [714, 516, 320, 144], "900 K": [777, 579, 382, 196]}, "c": {"300 K": [785, 586, 373, 133], "600 K": [804, 605, 404, 196], "900 K": [828, 630, 430, 229]}}, "conductivity_over_relaxation_time_1e18_per_ohm_m_s": {"300 K": [0.022, 0.22, 2.2, 19], "600 K": [0.019, 0.19, 1.9, 17], "900 K": [0.016, 0.16, 1.5, 14]}, "conductivity_over_relaxation_time_by_axis_1e18_per_ohm_m_s": {"a": {"300 K": [0.031, 0.31, 3.0, 22], "600 K": [0.023, 0.23, 2.3, 19], "900 K": [0.018, 0.18, 1.7, 15]}, "c": {"300 K": [0.0052, 0.053, 0.63, 13], "600 K": [0.011, 0.11, 1.1, 13], "900 K": [0.011, 0.11, 1.1, 12]}}, "fermi_level_below_the_valence_band_top_eV": {"300 K": [-0.13, -0.07, -0.01, 0.1], "600 K": [-0.32, -0.2, -0.08, 0.07], "900 K": [-0.54, -0.36, -0.18, 0.02]}, "conductivity_mass_in_electron_masses": {"300 K": [1.3, 1.3, 1.3, 1.5], "600 K": [1.5, 1.5, 1.5, 1.6], "900 K": [1.8, 1.8, 1.8, 2.0]}, "seebeck_mass_in_electron_masses": {"300 K": [3.0, 3.0, 3.0, 3.3], "600 K": [3.2, 3.2, 3.2, 3.3], "900 K": [3.3, 3.3, 3.3, 3.4]}, "highest_power_factor_over_relaxation_time_1e10_W_per_m_K2_s": {"300 K": 17, "600 K": 42, "900 K": 60}, "doping_at_that_power_factor_per_cm3": {"300 K": 6e+20, "600 K": 1e+21, "900 K": 1e+21}, "seebeck_coefficient_at_that_power_factor_microvolt_per_K": {"300 K": 123, "600 K": 157, "900 K": 205}, "gap_of_these_bands_eV": 4.92}, "ground_state": {"method": "r²SCAN", "program": "dft", "energy_above_hull_meV_per_atom": 153, "magnetic_order": "none"}, "notes_on_the_results": {"notes": ["The bands have a gap of 4.92 eV, against a gap of 4.92 eV without spin–orbit coupling.", "Within 0.3 eV of their top, the valence bands have maxima at the zone-boundary point k = (0.5, 0.5, 0) (one valley) and at the zone-boundary point k = (0.5, 0.5, 0) (2 valleys, 0.04 eV lower). Here k is in the reciprocal axes of the conventional cell. Valleys with a barrier of under 15 meV between them count as one.", "The highest power factor is sought among the dopings of 10¹⁷ to 10²¹ per cm³ that give the coefficient the carriers' own sign, and leave the Fermi level within 0.5 eV of the gap. At 600 and 900 K it is still rising at one of those limits.", "The remaining notes are on the crystal's structure and ground state.", "The crystal lies 153 meV per atom above another structure of this formula, a measured one (COD 9014595) in space group Pnma."], "on_the_method": {"known_error": "In our only tests with gaps over 1 eV in r²SCAN, on three oxides and TiCoSb, whose gaps reach 2.2 eV, it fell short of all 14 measured coefficients, typically by a third."}}, "run_times": {"this_property": ["r²SCAN+SOC single point with band energies, 2 runs (7 atoms, 147 k-points): 6 s (bands at 60 k-points) and 9 s (bands at 90 k-points) on 16 vCPUs (AMD EPYC).", "r²SCAN+SOC single point with band energies (7 atoms, 147 k-points, bands at 44 k-points): 14 s on 4 vCPUs (AMD EPYC).", "BoltzTraP2, band interpolation and Boltzmann transport (7 atoms, 6 bands, 154 irreducible k-points): 6 s on 4 vCPUs (AMD EPYC).", "BoltzTraP2, band interpolation and search for valleys (7 atoms, 6 bands, 154 irreducible k-points): 3 s on 4 vCPUs (AMD EPYC).", "Together these used 5.5 vCPU-minutes."]}}